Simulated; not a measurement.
{"formula": "HfZr2InB", "space_group": "P4/mmm", "property": "plasma frequency and Fermi velocity", "method": {"name": "r²SCAN", "program": "The DFT code and BoltzTraP2 26.3.1", "known_error": "In our tests on 28 metals, its plasma frequencies missed the measured ones by 13% in the median and were mostly too high, most of all in the magnets Fe and FeSn, at 1.7 and 2.6 times the measured."}, "notes": ["BoltzTraP2 interpolated the bands from 196 irreducible k-points. The sums over the Fermi surface are at 300 K, without spin–orbit coupling. The plasma frequency is Drude's, unscreened. All electrons are taken to have one mean free path λ, which isn't calculated. Correlations that make electrons heavier are left out."], "structure": {"cell": {"a": 4.653, "c": 4.595}, "sites": [["Hf", "1a", 0, 0, 0], ["Zr", "2e", 0, 0.5, 0.5], ["In", "1c", 0.5, 0.5, 0], ["B", "1b", 0, 0, 0.5]], "relaxed_in": "r²SCAN", "starting_structure": "a calculated one from the Alexandria database"}, "values": {"plasma_frequency_eV": 3.5, "rms_fermi_velocity_1e5_m_per_s": 4.24, "resistivity_times_mean_free_path_1e-16_ohm_m2": 17.3, "lowest_plasma_frequency_eV": 3.46, "highest_plasma_frequency_eV": 3.57, "resistivity_times_mean_free_path_along_best_axis_1e-16_ohm_m2": 15.7, "resistivity_times_mean_free_path_along_worst_axis_1e-16_ohm_m2": 18.2}, "ground_state": {"method": "r²SCAN", "program": "dft", "energy_above_hull_meV_per_atom": 45, "magnetic_order": "none"}, "notes_on_the_results": {"notes": ["The plasma frequency is 3.46 eV in the ab plane and 3.57 along c, with a root mean square of 3.50. On their own k-mesh, these sums have 0.52 states per eV and atom at the Fermi level.", "The resistivity times λ is 18.2 × 10⁻¹⁶ Ω m² in the ab plane and 15.7 along c, with a harmonic mean of 17.3."]}, "run_times": {"this_property": ["r²SCAN single point with band energies, 3 runs (5 atoms, 432 k-points): from 13 s (bands at 80 k-points) to 32 s (bands at 320 k-points) on 4 vCPUs (Intel Xeon), summing to 63 s.", "BoltzTraP2, band interpolation and Boltzmann transport, 2 runs (5 atoms, 2 bands): 2 s (80 irreducible k-points) and 3 s (196 irreducible k-points) on 4 vCPUs (AMD EPYC).", "Together these used 4.5 vCPU-minutes."]}}